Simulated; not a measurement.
{"formula": "Y3CuAl4", "space_group": "Pmmn", "property": "orbital make-up of the electronic states", "method": {"name": "r²SCAN, with Löwdin's projections of the states", "program": "our DFT code", "known_error": "In our tests on 61 crystals, our DFT code and VASP agreed within 0.05 eV on a centre and 1 point on a share nine times in ten, but another choice of orbitals often changes a share by 10 to 60% of itself, and typically moves a centre by 0.1 eV, or by 0.3 for an early metal's d and 0.7 for a metal's p."}, "notes": ["Our DFT code projects the states on free atoms' orbitals, made orthogonal by Löwdin's method, and our own script averages over energy, so counts and shares are approximate.", "A shell's centre is the mean energy of the middle 80% of its filled states, over all its element's atoms, and its marks are the means around their 10% and 90% points. Its count includes its share of the bonds, so a formally empty shell has one too.", "Energies are from the Fermi level, and states are counted down to −12 eV, or −17 for Y 4d and Al 3p. A shell may have gaps between its marks, so its centre is a mean and needn't be a level. Weight in a distant band can pull a mark far out, and the centre too.", "Densities of states are of both spins, and are converged to about 5%, except beside narrow peaks and in dips. Those at the Fermi level are averaged over about 0.1 eV, so beside a steep edge they take in its tail.", "The rest of the states lies in shells that aren't named, such as most elements' outer s, or in no orbital, as between the atoms. Most metals' empty p shells aren't projected on, so their neighbours' counts and shares take in part of that weight.", "The d shell of Y is wide enough to take in part of the neighbours' states, so its weight in the filled states and at the Fermi level can be too high."], "structure": {"origin_choice": 2, "cell": {"a": 5.537, "b": 10.786, "c": 5.888}, "sites": [["Y", "2a", 0.25, 0.25, 0.061], ["Y", "4e", 0.25, 0.5081, 0.6776], ["Cu", "2b", 0.25, 0.75, 0.823], ["Al", "4e", 0.25, 0.6095, 0.1628], ["Al", "4f", 0.0068, 0.25, 0.539]], "relaxed_in": "r²SCAN", "starting_structure": "a calculated one from the Alexandria database"}, "values": {"filled_shells": {"Y 4d": {"electrons_per_atom": 2.1, "centre_eV": -1.82, "lower_mark_eV": -5.0, "upper_mark_eV": -0.3}, "Cu 3d": {"electrons_per_atom": 9.7, "centre_eV": -3.62, "lower_mark_eV": -4.1, "upper_mark_eV": -2.8}, "Al 3p": {"electrons_per_atom": 2.4, "centre_eV": -2.48, "lower_mark_eV": -6.0, "upper_mark_eV": -0.6}}, "states_at_the_fermi_level_per_eV_per_atom": 0.57, "mean_states_per_eV_per_atom_in_ranges_from_the_fermi_level": {"−1.5 to 0 eV": 0.65, "−0.3 to 0 eV": 0.53, "0 to 0.3 eV": 0.56, "0 to 1.5 eV": 0.55}, "shares_at_the_fermi_level_percent": {"Y 4d": 63, "Al 3p": 27, "Cu 3d": 2, "the rest": 8}, "states_at_the_fermi_level_per_eV_per_atom_of_its_element": {"Y 4d": 0.96, "Cu 3d": 0.069, "Al 3p": 0.31}}, "ground_state": {"method": "r²SCAN", "program": "our DFT code", "energy_above_hull_meV_per_atom": 97, "magnetic_order": "none"}, "notes_on_the_results": {"notes": ["Within 1.5 eV of the Fermi level the density of states, per eV and atom and averaged over about 0.1 eV, is highest (0.84) at −0.65 eV. Within 1.5 eV of the Fermi level it is lowest (0.43) at +1.45 eV."]}, "run_times": {"this_property": ["Our DFT code, r²SCAN single point with density of states (16 atoms, 168 k-points, 792-point k-mesh for the density of states): 47 s on 16 vCPUs (Intel Xeon)."]}}